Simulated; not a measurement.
{"formula": "Y5Rh6Zn", "space_group": "Immm", "property": "Bader charges", "method": {"name": "r²SCAN, with Bader's analysis of the density", "program": "our DFT code", "known_error": "In our tests on over 100 crystals, our DFT code's and VASP's mean charges of an element differed by 0.01 e in the median, and by about 0.3 e at most, in perchlorates, where our DFT code's match a calculation with all the electrons."}, "notes": ["Sites are numbered by element in the order of the structure's list, and are given only where an element's atoms differ by 0.05 e or more.", "A Bader charge is not an oxidation state: in a salt it's usually smaller, and in an alloy it also counts how the atoms share the space.", "Our own script averages the atoms' charges, and gives any maximum of the density on a bond between two like atoms of a non-metal or metalloid to those atoms.", "Electrons between the atoms, as in an electride, count as an atom's unless the density has a maximum there."], "structure": {"cell": {"a": 4.71, "b": 6.784, "c": 14.092}, "sites": [["Y", "2a", 0, 0, 0], ["Y", "4i", 0, 0, 0.3488], ["Y", "4j", 0.5, 0, 0.1725], ["Rh", "4h", 0, 0.2576, 0.5], ["Rh", "8l", 0, 0.2525, 0.1632], ["Zn", "2d", 0.5, 0, 0.5]], "relaxed_in": "r²SCAN", "starting_structure": "a calculated one from the Alexandria database"}, "values": {"mean_charges_e": {"Y": 1.6, "Rh": -1.36, "Zn": 0.14}, "charges_of_unlike_sites_e": {"Rh1": -1.27, "Rh2": -1.4}, "mean_basin_volumes_Å3": {"Y": 14.0, "Rh": 23.4, "Zn": 14.9}}, "ground_state": {"method": "r²SCAN", "program": "our DFT code", "energy_above_hull_meV_per_atom": 32, "magnetic_order": "none"}, "run_times": {"this_property": ["Our DFT code, r²SCAN single point with Bader charges (12 atoms, 432 k-points): 14 s on 16 vCPUs (AMD EPYC)."]}}